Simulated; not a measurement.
{"formula": "Ti2Ir2BiAs", "space_group": "Pm", "property": "point defect", "of": {"defect": "Te on As's site", "site": ["As", "1b", 0.6203, 0.5, 0.39]}, "method": {"name": "r²SCAN supercell at one k-point, searched from several starting structures in PBEsol, corrected for its size, and set against HSE06's band edges", "program": "VASP 6.6.1, with our DFT code for the band edges and the permittivity, and pydefect 0.10.1 for the correction"}, "notes": ["Only the nearest neighbours are listed, so longer bonds may be left out.", "The remaining notes are on the crystal's structure and ground state.", "With spin–orbit coupling a gap in r²SCAN is usually too narrow, so it needn't be nearer the real one than the gap without."], "caution": "Some of these results are doubtful; see the notes after them.", "values": {"host_band_gap_eV": 1.24, "stable_charges": [1, 0], "further_charges_may_be_stable": true, "transition_levels": [{"charges": "+1/0", "above_valence_band_eV": 1.18, "below_conduction_band_eV": 0.07}], "formation_energy_with_fermi_level_at_valence_band_top_eV": {"+1": -0.5, "0": 0.67}, "formation_energy_with_fermi_level_in_mid_gap_eV": 0.12, "growth_for_these_energies": {"favours_the_defect": "most", "chemical_potentials_from_elements_at_0_K_eV": {"Te": -0.69, "As": -0.99}, "in_equilibrium_with": ["the phases into which the crystal would decompose, in its place", "solid TiIr from OQMD", "solid TiIrAs (structure by analogy)", "solid Ti₃Ir₄ (structure by analogy)", "solid Ti₃AsTe₃ (structure by analogy)"]}, "unpaired_electrons": {"+1": 0, "0": 1}}, "structure": {"cell": {"a": 10.539, "b": 4.289, "c": 10.606, "beta": 109.55}, "sites": [["Ti", "1a", 0, 0, 0], ["Ti", "1a", 0.2403, 0, 0.7553], ["Ti", "1a", 0.489, 0, 0.5099], ["Ti", "1a", 0.748, 0, 0.2739], ["Ti", "1b", 0.1194, 0.5, 0.3985], ["Ti", "1b", 0.3729, 0.5, 0.1353], ["Ti", "1b", 0.6128, 0.5, 0.8787], ["Ti", "1b", 0.8736, 0.5, 0.635], ["Ir", "1a", 0.0018, 0, 0.7563], ["Ir", "1a", 0.238, 0, 0.5174], ["Ir", "1a", 0.5071, 0, 0.2729], ["Ir", "1a", 0.7437, 0, 0.0078], ["Ir", "1b", 0.1239, 0.5, 0.1172], ["Ir", "1b", 0.3595, 0.5, 0.8732], ["Ir", "1b", 0.604, 0.5, 0.6242], ["Ir", "1b", 0.8728, 0.5, 0.4009], ["Bi", "1a", 0.2441, 0, 0.2622], ["Bi", "1a", 0.4926, 0, 0.0118], ["Bi", "1a", 0.7433, 0, 0.7555], ["Bi", "1b", 0.8746, 0.5, 0.1407], ["As", "1a", 0.9938, 0, 0.5134], ["As", "1b", 0.1202, 0.5, 0.8783], ["As", "1b", 0.3651, 0.5, 0.6342], ["As", "1b", 0.6203, 0.5, 0.39]], "relaxed_in": "r²SCAN", "starting_structure": "a calculated one from the Open Quantum Materials Database"}, "ground_state": {"method": "r²SCAN", "program": "our DFT code", "energy_above_hull_meV_per_atom": 69, "magnetic_order": "none"}, "notes_on_the_results": {"notes": ["Charges from +1 to −1 were calculated, in a supercell of 72 atoms whose images lie 10.5 Å apart. There, at one mean-value k-point, away from Γ, VASP relaxed twelve defect structures with PBEsol, and then, with r²SCAN, the best at each charge that the defect held. A relaxation stops, often at its first step in the second functional, once it is predicted to gain under 4 meV more in the first or 8 meV in the second, and that gain is counted. One that runs out of steps may have up to 50 meV left. The size correction (after Kumagai and Oba) uses a static permittivity of 27. Of three sites it is on the one that is lowest at a charge of +1, by 0.06 and 0.24 eV in PBEsol. Its other charges were started only there, and on another site its levels may differ. Of the four sites that As has, only three were calculated.", "Aligned by the mean electrostatic potential, HSE06's valence-band top lies 0.22 eV below r²SCAN's, and its conduction-band bottom 0.18 eV above r²SCAN's, whose gap is 0.85 eV with the supercell's settings. These values leave out spin–orbit coupling, which narrows the ground state's gap by 0.12 eV. Unless it is said below, a deep level stays put while those edges move, so its depth changes by that edge's shift.", "At a charge of +1, it has 4 Ir at 2.63 to 2.68 Å and 6 Ti at 3.07 to 3.14 Å, where As had 4 Ir at 2.55 to 2.62 Å and 6 Ti at 3.01 to 3.06 Å. At a charge of 0, with one unpaired electron and 51% of the atoms' spin on one Ti, it has 4 Ir at 2.63 to 2.68 Å and 6 Ti at 3.07 to 3.13 Å, where As had 4 Ir at 2.55 to 2.62 Å and 6 Ti at 3.01 to 3.06 Å.", "These energies put the crystal 69 meV per atom above its competing phases of other formulas, so it is taken as level with them, which narrows the chemical potentials' range or fixes them.", "At a charge of −1 the extra electrons spread widely from each of the search's usual starting structures that settled in PBEsol, whose conduction band lies too low. So four distorted starting structures were relaxed again at a k-point where that band lies 0.20 eV higher. None gave a settled structure with those electrons localised in the gap. A DX centre isn't ruled out.", "With the Fermi level less than 0.50 eV above the valence-band top its energy is below zero, so it would form until it had pushed the Fermi level back. No growth is in equilibrium with so unstable a crystal. Its own atoms' chemical potentials are on average 0.07 eV higher than those that are used, and one element's may be many times that, which would shift the formation energies, but not the levels.", "The remaining notes are on the crystal's structure and ground state.", "The ground state's band edges weren't searched for again with spin–orbit coupling, so its gap with that may be too wide.", "Spin–orbit coupling narrows the gap in r²SCAN little, if at all. In our tests on such compounds of Pb, Bi or Po, that gap was typically 20 to 30% narrower than HSE06's, which may itself be too wide."], "on_the_method": {"known_error": "Twenty donors' levels were 0.15 eV from measured ones on average, but the seven deeper than 0.1 eV were 0.4 off and the worst 1.4; formation energies were 0.5 eV off for Schottky and Frenkel pairs, nearly all in halides, and a like calculation of neutral oxygen vacancies was 0.8 eV off."}}, "run_times": {"this_property": ["Our DFT code, r²SCAN single point (24 atoms, 24 k-points): 58 s on 4 vCPUs (Intel Xeon).", "Our DFT code, HSE06 single point with band energies (24 atoms, 48 k-points, bands at 1 k-point): 7.2 min on 32 vCPUs (Intel Xeon).", "Our DFT code, r²SCAN single point with band energies (24 atoms, 48 k-points, bands at 4 k-points): 12 s on 16 vCPUs (AMD EPYC).", "Our DFT code, r²SCAN DFPT Γ-point phonons, permittivity and Born charges with their ground state (24 atoms, 63 k-points, 250-point k-mesh for the density and further k-points of its own for the field's response): 12 min on 16 vCPUs (AMD EPYC).", "pydefect, finite-size charge corrections, 11 runs: 2 to 4 s each on 4 vCPUs (AMD EPYC), summing to 31 s.", "Its runs, timed or not, include those on the perfect crystal, and any on an element, but not those behind its hull of competing phases."]}}